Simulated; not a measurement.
{"formula": "La2CoO5", "space_group": "Pnma", "property": "plasma frequency and Fermi velocity", "method": {"name": "r²SCAN+U (U = 2.3 eV on Co)", "program": "The DFT code and BoltzTraP2 26.3.1", "known_error": "In our tests on 28 metals, its plasma frequencies missed the measured ones by 13% in the median and were mostly too high, most of all in the magnets Fe and FeSn, at 1.7 and 2.6 times the measured."}, "notes": ["BoltzTraP2 interpolated the bands from 216 irreducible k-points. The sums over the Fermi surface are at 300 K, without spin–orbit coupling. The plasma frequency is Drude's, unscreened. All electrons are taken to have one mean free path λ, which isn't calculated. Correlations that make electrons heavier are left out.", "These figures depend on the U, and this method can leave a real Mott insulator metallic.", "These are the figures of the magnetic order that is given, and can change much with that order.", "The remaining notes are on the crystal's structure and ground state.", "r²SCAN+U can choose the wrong magnetic order, or give one to a crystal that really has none."], "caution": "Some of these results are doubtful; see the notes after them.", "values": {"plasma_frequency_eV": 1.14, "rms_fermi_velocity_1e5_m_per_s": 1.71, "resistivity_times_mean_free_path_1e-16_ohm_m2": 90.3, "lowest_plasma_frequency_eV": 0.12, "highest_plasma_frequency_eV": 1.65, "resistivity_times_mean_free_path_along_best_axis_1e-16_ohm_m2": 58.4, "resistivity_times_mean_free_path_along_worst_axis_1e-16_ohm_m2": null}, "structure": {"cell": {"a": 10.848, "b": 4.001, "c": 11.092}, "sites": [["La", "4c", 0.0726, 0.25, 0.2135], ["La", "4c", 0.1376, 0.25, 0.5653], ["Co", "4c", 0.2121, 0.25, 0.8661], ["O", "4c", 0.0554, 0.25, 0.7972], ["O", "4c", 0.2118, 0.25, 0.0241], ["O", "4c", 0.2521, 0.25, 0.3676], ["O", "4c", 0.2975, 0.25, 0.7269], ["O", "4c", 0.4814, 0.25, 0.0949]], "relaxed_in": "r²SCAN+U (U = 2.3 eV on Co)", "starting_structure": "a guess, made by putting other elements into a known structure and scaling its cell"}, "ground_state": {"method": "r²SCAN+U", "program": "dft", "energy_above_hull_meV_per_atom": 94, "magnetic_order": "antiferromagnetic", "kind_of_order_is_decided_in_this_method": false}, "notes_on_the_results": {"notes": ["The plasma frequency is 1.65 eV along b, 1.07 along a and 0.12 along c, with a root mean square of 1.14. On their own k-mesh, these sums have 0.25 states per eV and atom at the Fermi level.", "The resistivity times λ is 58.4 × 10⁻¹⁶ Ω m² along b, 63.8 along a and 2500 along c, with a harmonic mean of 90.3. A product of over 999 isn't given as a value, since it is only rough, and the k-mesh's noise can make it far too low.", "A plasma frequency under 0.2 eV may be mostly the k-mesh's noise.", "The remaining notes are on the crystal's structure and ground state.", "The magnetic order is undecided, since the lowest states are too close to rank with confidence.", "The crystal comes out as a metal with its U, which suits insulators: a U favours moments, and an order of charges or orbitals that would open a gap can be missed."]}, "run_times": {"this_property": ["r²SCAN+U single point with band energies, 5 runs (32 atoms, 192 k-points, spin-polarised): from 94 s (bands at 36 k-points) to 7.9 min (bands at 216 k-points) on 16 vCPUs, summing to 24 min.", "BoltzTraP2, band interpolation and Boltzmann transport, 3 runs (32 atoms, 20 bands): from 4 s (90 irreducible k-points) to 5 s (216 irreducible k-points) on 4 vCPUs (AMD EPYC), summing to 14 s.", "Together these used 6.4 vCPU-hours."]}}